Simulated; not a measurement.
{"formula": "Ba4RhRe2O12", "space_group": "R3m", "property": "electric field gradients and quadrupole couplings", "method": {"name": "r²SCAN", "program": "dft", "known_error": "In our tests on 74 crystals, none a known magnet or with a U, 83 quadrupole couplings lay typically 10% from the measured ones, but small ones can be far off, and in four salts with nearly degenerate d orbitals Fe's Mössbauer splittings were mostly 1.6 to 3 times too large."}, "notes": ["The gradients are for atoms at rest. Vzz is the tensor's principal value of largest size. A coupling is the size of eQVzz/h, for the isotope's tabulated quadrupole moment Q (Stone, IAEA, INDC(NDS)-0833, 2021). A site's number counts its element's sites in the structure's order. The gradients are calculated with harder PAW data than usual, which can change the gradients at elements other than Re by about a tenth.", "Spin–orbit coupling is left out, which can move the gradients at and beside Re. In our tests it moved some heavy elements' by next to nothing, and Bi's in Bi₂Se₃ by over half.", "The gradients are those of the magnetic state, whose order, uneven filling of the orbitals or slight distortion can give a site a gradient or an asymmetry that the structure's symmetry forbids. Where it makes a site's atoms differ, the largest is given. An NQR line leaves out the hyperfine field of that order, which would split it.", "The remaining notes are on the crystal's structure and ground state.", "Without a U, r²SCAN can turn an insulating oxide or halide with moments into a metal.", "The magnetic orders were compared without spin–orbit coupling, which is strong on Re, and can change which is lowest.", "r²SCAN can give a metal moments that are too large, or that the real one lacks, and can choose the wrong order."], "caution": "Some of these results are doubtful; see the notes after them.", "structure": {"cell": {"a": 5.774, "c": 28.272}, "sites": [["Ba", "3a", 0, 0, 0], ["Ba", "3a", 0, 0, 0.1583], ["Ba", "3a", 0, 0, 0.4095], ["Ba", "3a", 0, 0, 0.5733], ["Rh", "3a", 0, 0, 0.8722], ["Re", "3a", 0, 0, 0.2853], ["Re", "3a", 0, 0, 0.7761], ["O", "9b", 0.1517, 0.8483, 0.3207], ["O", "9b", 0.1602, 0.8398, 0.7453], ["O", "9b", 0.1752, 0.8248, 0.911], ["O", "9b", 0.1828, 0.8172, 0.4916]], "relaxed_in": "r²SCAN", "starting_structure": "a guess, made by putting other elements into another crystal's structure, and relaxing or resizing it with learned potentials"}, "values": {"sites": {"Ba1": {"Vzz_1e21_V_per_m2": 0.87, "asymmetry": 0.0, "isotope": "137Ba", "quadrupole_coupling_size_MHz": 4.99, "highest_NQR_line_MHz": 2.5}, "Ba2": {"Vzz_1e21_V_per_m2": 0.15, "asymmetry": 0.0, "isotope": "137Ba", "quadrupole_coupling_size_MHz": 0.864, "highest_NQR_line_MHz": 0.432}, "Ba3": {"Vzz_1e21_V_per_m2": 3.48, "asymmetry": 0.0, "isotope": "137Ba", "quadrupole_coupling_size_MHz": 19.9, "highest_NQR_line_MHz": 9.94}, "Ba4": {"Vzz_1e21_V_per_m2": 1.77, "asymmetry": 0.0, "isotope": "137Ba", "quadrupole_coupling_size_MHz": 10.1, "highest_NQR_line_MHz": 5.05}, "Rh": {"Vzz_1e21_V_per_m2": 0.22, "asymmetry": 0.0}, "Re1": {"Vzz_1e21_V_per_m2": -0.78, "asymmetry": 0.0, "Vzz_axis": "along c", "isotope": "187Re", "quadrupole_coupling_size_MHz": 36.5, "highest_NQR_line_MHz": 10.9}, "Re2": {"Vzz_1e21_V_per_m2": 19.5, "asymmetry": 0.0, "Vzz_axis": "along c", "isotope": "187Re", "quadrupole_coupling_size_MHz": 916, "highest_NQR_line_MHz": 275}, "O1": {"Vzz_1e21_V_per_m2": 0.82, "asymmetry": 0.26, "isotope": "17O", "quadrupole_coupling_size_MHz": 0.505, "highest_NQR_line_MHz": 0.15}, "O2": {"Vzz_1e21_V_per_m2": 2.12, "asymmetry": 0.97, "isotope": "17O", "quadrupole_coupling_size_MHz": 1.31, "highest_NQR_line_MHz": 0.348}, "O3": {"Vzz_1e21_V_per_m2": 7.56, "asymmetry": 0.06, "isotope": "17O", "quadrupole_coupling_size_MHz": 4.68, "highest_NQR_line_MHz": 1.4}, "O4": {"Vzz_1e21_V_per_m2": 8.25, "asymmetry": 0.88, "isotope": "17O", "quadrupole_coupling_size_MHz": 5.11, "highest_NQR_line_MHz": 1.38}}}, "ground_state": {"method": "r²SCAN", "program": "dft", "energy_above_hull_meV_per_atom": 0, "magnetic_order": "ferromagnetic", "kind_of_order_is_decided_in_this_method": false}, "notes_on_the_results": {"notes": ["By Löwdin's projections, Re1's d orbitals hold 4.59 electrons, and dxy + dx²−y² − (dxz + dyz)/2 − dz² is −0.04, with z along the axis of Vzz; Re2's d orbitals hold 4.68 electrons, and dxy + dx²−y² − (dxz + dyz)/2 − dz² is +0.18, with z along the axis of Vzz. These counts move charge from anions to cations, so they compare only between sites with like neighbours, and to about 0.03 electron. A positive imbalance makes Vzz more positive, but uneven p orbitals, which aren't counted, often outweigh it.", "At Ba1, Ba2, Ba3, Ba4, Rh, O1, O2, O3 and O4, a coarser mesh of k-points may change the gradient by up to a quarter, or by 0.04 × 10²¹ V/m² where it is small.", "Where the asymmetry is near 1, Vzz's sign and axis say little.", "The remaining notes are on the crystal's structure and ground state.", "The magnetic order is undecided, since the lowest states are too close to rank with confidence.", "The Re ions lie on a symmetry axis and, by a rough count from the net moment, may have their d level partly filled. Uniform strains that split it led to no clearly lower state, but no run started from a Jahn–Teller distortion that alternates from ion to ion. So r²SCAN could have missed a gap that needs such a distortion, or an order of the orbitals or charges.", "The ground state's Fermi level lies about 0.2 eV above a gap of about 1.3 eV, with 1 electron between them for every 19 atoms."]}, "run_times": {"this_property": ["r²SCAN single point with electric field gradients, 2 runs (19 atoms, spin-polarised, 800 eV cutoff): 2.7 min (392 k-points) and 6.2 min (864 k-points) on 16 vCPUs (Intel Xeon).", "r²SCAN single point (19 atoms, 392 k-points, spin-polarised): 1.9 min on 16 vCPUs (Intel Xeon).", "Together these used 2.9 vCPU-hours."]}}